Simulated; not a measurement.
{"formula": "C14H14BrFO", "space_group": "P1", "property": "Bader charges", "method": {"name": "r²SCAN+rVV10, with Bader's analysis of the density", "program": "our DFT code", "known_error": "In our tests on over 100 crystals, our DFT code's and VASP's mean charges of an element differed by 0.01 e in the median, and by about 0.3 e at most, in perchlorates, where our DFT code's match a calculation with all the electrons."}, "notes": ["Sites are numbered by element in the order of the structure's list, and are given only where an element's atoms differ by 0.05 e or more.", "A Bader charge is not an oxidation state: in a salt it's usually smaller, and in an alloy it also counts how the atoms share the space.", "Our own script averages the atoms' charges, and gives any maximum of the density on a bond between two like atoms of a non-metal or metalloid to those atoms.", "The remaining notes are on the crystal's structure and ground state.", "In a crystal of molecules, the gap in r²SCAN+rVV10 was typically 35 to 45% narrower than by G₀W₀ in our tests."], "values": {"mean_charges_e": {"C": 0.09, "H": 0.05, "O": -1.21, "Br": -0.1, "F": -0.69}, "charges_of_unlike_sites_e": {"C1": -0.13, "C2": -0.02, "C3": 0.06, "C4": 0.01, "C5": -0.04, "C6": 1.02, "C7": 1.01, "C8": 0.37, "C9": 0.06, "C10": -0.05, "C11": -0.03, "C12": -0.03, "C13": 0.01, "C14": 0.02, "C15": 0.07, "C16": 0.37, "C17": 0.01, "C18": 0.02, "C19": 0.02, "C20": 0.06, "C21": -0.03, "C22": -0.13, "C23": -0.02, "C24": 0.01, "C25": 0.02, "C26": 0.01, "C27": 0.01, "C28": -0.03, "H1": 0.07, "H2": 0.08, "H3": 0.06, "H4": 0.05, "H5": 0.05, "H6": 0.04, "H7": 0.05, "H8": 0.07, "H9": 0.05, "H10": 0.03, "H11": 0.04, "H12": 0.0, "H13": 0.04, "H14": 0.08, "H15": 0.02, "H16": 0.01, "H17": 0.01, "H18": 0.05, "H19": 0.04, "H20": 0.04, "H21": 0.02, "H22": 0.08, "H23": 0.06, "H24": 0.08, "H25": 0.1, "H26": 0.02, "H27": 0.04, "H28": 0.06}, "mean_basin_volumes_Å3": {"C": 9.5, "H": 6.4, "O": 18.4, "Br": 35.3, "F": 14.9}}, "structure": {"cell": {"a": 5.475, "b": 9.231, "c": 12.375, "alpha": 70.73, "beta": 90.5, "gamma": 82.15}, "sites": [["C", "1a", 0, 0, 0], ["C", "1a", -0.0056, 0.3042, 0.6235], ["C", "1a", 0.0517, 0.4816, 0.7352], ["C", "1a", 0.082, 0.9343, 0.9184], ["C", "1a", 0.0676, 0.8214, 0.4939], ["C", "1a", 0.1091, 0.9032, 0.37], ["C", "1a", 0.1539, 0.4435, 0.2831], ["C", "1a", 0.1688, 0.5899, 0.6648], ["C", "1a", 0.1855, 0.6486, 0.5382], ["C", "1a", 0.2195, 0.5228, 0.1616], ["C", "1a", 0.283, 0.2812, 0.3414], ["C", "1a", 0.3702, 0.8804, 0.3361], ["C", "1a", 0.4536, 0.6283, 0.5032], ["C", "1a", 0.4762, 0.7075, 0.3751], ["C", "1a", 0.4967, 0.494, 0.1391], ["C", "1a", 0.5272, 0.5424, 0.0135], ["C", "1a", 0.5611, 0.272, 0.3254], ["C", "1a", 0.6088, 0.3233, 0.1985], ["C", "1a", 0.5963, 0.2077, 0.7529], ["C", "1a", 0.6399, 0.6516, 0.9413], ["C", "1a", 0.6811, 0.8403, 0.0463], ["C", "1a", 0.6747, 0.1449, 0.6693], ["C", "1a", 0.7208, 0.319, 0.7715], ["C", "1a", 0.7598, 0.7702, 0.9654], ["C", "1a", 0.8007, 0.9543, 0.0645], ["C", "1a", 0.8715, 0.1925, 0.6038], ["C", "1a", 0.9213, 0.3698, 0.7073], ["C", "1a", 0.9606, 0.8206, 0.9014], ["H", "1a", 0.0239, 0.7696, 0.8374], ["H", "1a", 0.0569, 0.4749, 0.8245], ["H", "1a", 0.0761, 0.5849, 0.5005], ["H", "1a", 0.1539, 0.3369, 0.5752], ["H", "1a", 0.1155, 0.4755, 0.1078], ["H", "1a", 0.154, 0.8824, 0.5431], ["H", "1a", 0.1492, 0.6464, 0.1367], ["H", "1a", 0.2365, 0.9712, 0.8678], ["H", "1a", 0.2074, 0.2065, 0.3004], ["H", "1a", 0.2404, 0.2428, 0.4314], ["H", "1a", 0.3761, 0.937, 0.2438], ["H", "1a", 0.3757, 0.6516, 0.3271], ["H", "1a", 0.4812, 0.9384, 0.3788], ["H", "1a", 0.4431, 0.1698, 0.8042], ["H", "1a", 0.5244, 0.5044, 0.5278], ["H", "1a", 0.5284, 0.2494, 0.1588], ["H", "1a", 0.5684, 0.676, 0.5522], ["H", "1a", 0.5191, 0.8096, 0.0934], ["H", "1a", 0.5973, 0.5645, 0.1742], ["H", "1a", 0.6524, 0.1534, 0.3677], ["H", "1a", 0.6397, 0.3459, 0.3658], ["H", "1a", 0.6441, 0.6512, 0.8537], ["H", "1a", 0.669, 0.6936, 0.3536], ["H", "1a", 0.6617, 0.3669, 0.8377], ["H", "1a", 0.7394, 1.0075, 0.1271], ["H", "1a", 0.8066, 0.3083, 0.1856], ["H", "1a", 0.8703, 0.8343, 0.5071], ["H", "1a", 0.9318, 0.1408, 0.5399], ["O", "1a", 0.0017, 0.5083, 0.3298], ["O", "1a", 0.9407, 0.9849, 0.3036], ["Br", "1a", 0.1555, 0.1635, 0.0179], ["Br", "1a", 0.5199, -0.0183, 0.6502], ["F", "1a", 0.29, 0.6734, 0.7154], ["F", "1a", 0.4203, 0.4496, 0.9664]], "relaxed_in": "r²SCAN+rVV10", "starting_structure": "a measured one from the Crystallography Open Database"}, "ground_state": {"method": "r²SCAN+rVV10", "program": "our DFT code", "energy_above_hull_meV_per_atom": 183, "magnetic_order": "none"}, "notes_on_the_results": {"notes": ["The remaining notes are on the crystal's structure and ground state.", "Its volume ends 8% smaller than in the measured structure from which it began. The calculation leaves out thermal and zero-point expansion."]}, "run_times": {"this_property": ["Our DFT code, r²SCAN+rVV10 single point with Bader charges (62 atoms, 80 k-points): 59 s on 16 vCPUs (Intel Xeon)."]}}